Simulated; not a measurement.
{"material": "VB on α-Ga₂O₃(11-20)", "family": "contacts to zinc oxide and gallium oxide", "design": {"semiconductor": "alpha-Ga2O3", "face": "(11-20)", "contact": "VB"}, "name": "VB on α-Ga₂O₃(11-20)", "semiconductor": "alpha-Ga2O3", "semiconductor_face": "(11-20)", "contact": "VB", "contact_structure": "relaxed from COD 2107291", "contact_space_group": "Cmcm", "spin": "none, so any magnetic order is left out", "terminating_element": null, "segregated_element": null, "method": "Periodic cells of alternating semiconductor and contact, each with two interfaces and its own orientation of the contact, which takes the strain. The learned potential PET-MAD chose each cell's endings and arrangement. Our DFT code then relaxed all but the semiconductor's middle in r²SCAN (PAW, 480 eV). A barrier joins r²SCAN's Fermi level to the bulk's HSE06 band edges through the electrostatic potential in that middle, with spin–orbit coupling in the valence edge. It and the interface energy are means of the cell's two interfaces. The interface energy is against the bulk semiconductor and the strained contact, whose strain energy is the learned potential's, at the chemical potentials given, which are in the middle of any range that is left free, and against the pure element for any added atoms. That with no reservoir has each cell at the potentials that favour it least, of those that the two crystals allow. A relaxation has settled once its forces are under 0.12 eV/Å and the next step promises under 0.03 eV, or once they are under 0.35 eV/Å and two steps have gained under 0.03 eV.", "check_against_measurements": {"summary": "This method failed its comparison with measurements on such contacts. Against published electron barriers of 28 contacts on ZnO and β-Ga₂O₃, it was 0.57 eV off (root mean square), and 0.28 eV too low on average. The difference between two contacts was 0.75 eV off, which is worse than the 0.25 eV of predicting none, as it makes barriers vary with the metal far more than measured ones do. Compounds and interface energies are unchecked. That comparison came before the search was made to favour stoichiometric faces, and a rerun of most of its cases was still worse than predicting none. The calculated gaps of ZnO and β-Ga₂O₃ are only 2.50 and 4.19 eV, against a measured 3.35 (as quoted in Allen's thesis, University of Canterbury, 2008) and 4.88 (as quoted by Mock et al., Physical Review B 96, 245205, 2017), so hole barriers are probably too low. So these values are this method's, and aren't known to be a real contact's.", "properties": {}}, "notes": ["every interface is clean and at 0 K; the search lets the outer 3 to 4 Å of each crystal mix, which for a reactive metal can take up most or all of the contact, as that may be only 11 Å thick", "the search is short and can miss the lowest arrangement, and the barriers have no image lowering or band bending", "the k-mesh is shifted to leave out the zone's centre, so states at a band's very edge aren't sampled; a negative barrier means that the Fermi level lies in the band, and its size is rough", "VASP supplied the band edges' small steps from the k-mesh to the true extrema, and the spin–orbit shift", "in choosing the cells, any more or less O than a stoichiometric face has was priced at whichever end of the semiconductor's range of chemical potentials favours it least"], "caution": "Some of these results are doubtful; see the notes after them.", "electron_barrier_eV": 1.19, "hole_barrier_eV": 3.43, "hse06_band_gap_eV": 4.62, "interface_energy_J_per_m2": -0.55, "interface_energy_with_no_reservoir_J_per_m2": 2.73, "values_are": "means over the cells", "cells_without_a_result": 0, "barrier_standard_error_eV": 0.27, "barrier_standard_error_is": "from the 0.27 eV by which such a contact's cells usually scatter", "chemical_potentials_against_the_elements_eV": {"Ga": -2.59, "O": -1.72, "V": -0.92, "B": -0.92}, "cells": [{"contact_face": "(110)", "contact_strains_percent": [4.7, -2.7], "area_angstrom2": 38.7, "formula": "B24Ga32O54V30", "electron_barrier_eV": 1.19, "hole_barrier_eV": 3.43, "interface_energy_J_per_m2": -0.55, "k_mesh": [6, 4, 1], "largest_force_eV_per_angstrom": 0.057, "relaxation_settled": true, "thickest_mixed_layer_angstrom": 0.0, "contact_atoms": 54, "contact_atoms_over_3.6_angstrom_from_the_semiconductors": 30, "structure_from_the_learned_potential": {"lattice_angstrom": [[5.325, 0.0, 0.0], [0.659, 7.264, 0.0], [0.107, -3.327, 34.78]], "species": ["V", "V", "V", "B", "B", "B", "B", "B", "B", "V", "V", "V", "V", "V", "V", "O", "O", "O", "O", "O", "O", "Ga", "Ga", "Ga", "Ga", "O", "O", "O", "O", "O", "O", "Ga", "Ga", "Ga", "Ga", "O", "O", "O", "O", "O", "O", "Ga", "Ga", "Ga", "Ga", "O", "O", "O", "O", "O", "O", "Ga", "Ga", "Ga", "Ga", "O", "O", "O", "O", "O", "O", "Ga", "Ga", "Ga", "Ga", "O", "O", "O", "O", "O", "O", "Ga", "Ga", "Ga", "Ga", "O", "O", "O", "O", "O", "O", "Ga", "Ga", "Ga", "Ga", "O", "O", "O", "O", "O", "O", "Ga", "Ga", "Ga", "Ga", "O", "O", "O", "O", "O", "O", "V", "V", "V", "V", "V", "V", "B", "B", "B", "B", "B", "B", "V", "V", "V", "V", "V", "V", "B", "B", "B", "B", "B", "B", "V", "V", "V", "V", "V", "V", "B", "B", "B", "B", "B", "B", "V", "V", "V"], "cartesian_positions_angstrom": [[1.042, 4.075, -14.125], [4.811, 6.502, -14.121], [2.598, 1.654, -14.114], [2.906, 5.276, -13.307], [4.464, 2.855, -13.307], [0.699, 0.435, -13.302], [1.299, 5.949, -12.988], [2.853, 3.532, -12.983], [4.408, 1.11, -12.971], [4.707, 4.731, -12.17], [0.922, 2.297, -12.133], [3.155, 7.135, -12.125], [5.821, 7.118, -11.34], [2.018, 4.696, -11.336], [3.6, 2.332, -11.322], [2.248, 6.522, -10.526], [3.824, 4.198, -10.522], [5.386, 1.73, -10.489], [2.825, 1.765, -9.656], [1.184, 4.288, -9.542], [5.168, 6.606, -9.512], [4.65, 4.695, -8.836], [1.382, 2.554, -8.742], [1.691, 6.221, -8.678], [4.264, 1.056, -8.664], [4.805, 2.906, -8.031], [0.872, 0.742, -7.99], [3.2, 5.452, -7.832], [0.516, 5.437, -7.247], [2.146, 2.924, -7.011], [3.532, 0.699, -6.971], [4.36, 6.192, -6.238], [4.035, 2.594, -6.242], [1.966, 4.669, -6.222], [1.647, 1.056, -6.216], [3.876, 4.354, -5.509], [2.443, 6.534, -5.513], [5.493, 1.821, -5.279], [2.83, 1.824, -4.736], [1.2, 4.339, -4.512], [5.117, 6.55, -4.516], [1.357, 2.582, -3.738], [4.298, 1.05, -3.738], [4.627, 4.682, -3.738], [1.687, 6.214, -3.738], [0.873, 0.713, -2.982], [4.781, 2.919, -2.982], [3.157, 5.448, -2.76], [5.819, 5.448, -2.225], [3.536, 0.713, -2.003], [2.119, 2.919, -2.003], [4.349, 6.214, -1.246], [1.965, 4.682, -1.246], [1.635, 1.05, -1.246], [4.019, 2.582, -1.246], [3.865, 4.345, -0.489], [2.449, 6.551, -0.489], [5.49, 1.816, -0.267], [2.827, 1.816, 0.267], [1.203, 4.345, 0.489], [5.111, 6.551, 0.489], [1.357, 2.582, 1.246], [4.298, 1.05, 1.246], [4.627, 4.682, 1.246], [1.687, 6.214, 1.246], [0.873, 0.713, 2.003], [4.781, 2.919, 2.003], [3.157, 5.448, 2.225], [0.494, 5.448, 2.76], [3.536, 0.713, 2.982], [2.119, 2.919, 2.982], [4.349, 6.214, 3.738], [1.965, 4.682, 3.738], [1.635, 1.05, 3.738], [4.019, 2.582, 3.738], [3.859, 4.345, 4.516], [2.451, 6.556, 4.512], [5.487, 1.808, 4.736], [2.824, 1.811, 5.279], [1.208, 4.361, 5.512], [5.101, 6.542, 5.509], [1.345, 2.576, 6.216], [1.685, 6.226, 6.222], [4.283, 1.039, 6.243], [4.615, 4.704, 6.237], [4.786, 2.932, 6.972], [0.847, 0.707, 7.008], [3.137, 5.458, 7.246], [5.779, 5.444, 7.831], [2.123, 2.89, 7.99], [3.513, 0.726, 8.031], [4.056, 2.575, 8.668], [1.964, 4.676, 8.68], [1.609, 1.074, 8.736], [4.33, 6.202, 8.838], [3.813, 4.292, 9.512], [2.472, 6.609, 9.541], [0.172, 1.864, 9.652], [2.943, 1.907, 10.494], [5.159, 6.7, 10.525], [1.41, 4.376, 10.53], [4.73, 1.303, 11.328], [1.645, 6.203, 11.341], [3.169, 3.781, 11.344], [0.501, 3.765, 12.125], [2.074, 1.342, 12.134], [4.275, 6.171, 12.172], [3.914, 2.523, 12.977], [0.143, 0.101, 12.99], [2.358, 4.947, 12.994], [2.297, 3.199, 13.306], [3.857, 0.778, 13.312], [0.751, 5.621, 13.311], [0.4, 1.981, 14.121], [4.172, 4.396, 14.127], [2.616, 6.824, 14.131], [3.005, 1.942, 14.988], [5.221, 6.784, 14.992], [1.45, 4.363, 14.99], [1.084, 0.71, 15.8], [3.3, 5.55, 15.801], [4.855, 3.129, 15.799], [1.722, 6.247, 16.156], [3.276, 3.826, 16.155], [4.832, 1.405, 16.153], [5.124, 5.014, 16.965], [1.355, 2.593, 16.964], [2.91, 0.171, 16.965], [3.965, 2.559, 17.822], [0.195, 0.138, 17.822], [2.409, 4.98, 17.823], [2.041, 1.324, 18.63], [4.256, 6.166, 18.632], [0.487, 3.746, 18.631], [2.678, 6.862, 18.986], [4.233, 4.442, 18.987], [0.464, 2.021, 18.985], [0.758, 5.63, 19.799], [2.313, 3.209, 19.797], [3.867, 0.787, 19.795]]}, "structure_relaxed_in_r2scan": {"lattice_angstrom": [[5.325, 0.0, 0.0], [0.659, 7.264, 0.0], [0.144, -3.33, 34.775]], "species": ["V", "V", "V", "B", "B", "B", "B", "B", "B", "V", "V", "V", "V", "V", "V", "O", "O", "O", "O", "O", "O", "Ga", "Ga", "Ga", "Ga", "O", "O", "O", "O", "O", "O", "Ga", "Ga", "Ga", "Ga", "O", "O", "O", "O", "O", "O", "Ga", "Ga", "Ga", "Ga", "O", "O", "O", "O", "O", "O", "Ga", "Ga", "Ga", "Ga", "O", "O", "O", "O", "O", "O", "Ga", "Ga", "Ga", "Ga", "O", "O", "O", "O", "O", "O", "Ga", "Ga", "Ga", "Ga", "O", "O", "O", "O", "O", "O", "Ga", "Ga", "Ga", "Ga", "O", "O", "O", "O", "O", "O", "Ga", "Ga", "Ga", "Ga", "O", "O", "O", "O", "O", "O", "V", "V", "V", "V", "V", "V", "B", "B", "B", "B", "B", "B", "V", "V", "V", "V", "V", "V", "B", "B", "B", "B", "B", "B", "V", "V", "V", "V", "V", "V", "B", "B", "B", "B", "B", "B", "V", "V", "V"], "cartesian_positions_angstrom": [[1.017, 4.077, -14.134], [4.79, 6.507, -14.13], [2.572, 1.657, -14.121], [2.877, 5.27, -13.316], [4.436, 2.854, -13.312], [0.672, 0.433, -13.308], [1.269, 5.948, -12.996], [2.823, 3.527, -12.985], [4.371, 1.105, -12.968], [4.692, 4.74, -12.192], [0.892, 2.298, -12.159], [3.13, 7.122, -12.139], [5.824, 7.137, -11.344], [2.0, 4.7, -11.339], [3.585, 2.35, -11.311], [2.23, 6.508, -10.499], [3.826, 4.198, -10.506], [5.353, 1.723, -10.436], [2.81, 1.768, -9.641], [1.186, 4.295, -9.497], [5.17, 6.593, -9.466], [4.651, 4.705, -8.836], [1.363, 2.549, -8.736], [1.678, 6.211, -8.666], [4.258, 1.053, -8.67], [4.793, 2.911, -8.006], [0.875, 0.738, -7.961], [3.194, 5.448, -7.792], [0.518, 5.434, -7.204], [2.142, 2.918, -6.987], [3.536, 0.705, -6.949], [4.362, 6.192, -6.24], [4.036, 2.594, -6.247], [1.972, 4.667, -6.224], [1.649, 1.056, -6.217], [3.874, 4.348, -5.483], [2.453, 6.54, -5.483], [5.493, 1.824, -5.254], [2.829, 1.821, -4.71], [1.205, 4.343, -4.492], [5.115, 6.547, -4.496], [1.357, 2.582, -3.738], [4.298, 1.05, -3.738], [4.627, 4.682, -3.738], [1.687, 6.214, -3.738], [0.873, 0.713, -2.982], [4.781, 2.919, -2.982], [3.157, 5.448, -2.76], [5.819, 5.448, -2.225], [3.536, 0.713, -2.003], [2.119, 2.919, -2.003], [4.349, 6.214, -1.246], [1.965, 4.682, -1.246], [1.635, 1.05, -1.246], [4.019, 2.582, -1.246], [3.865, 4.345, -0.489], [2.449, 6.551, -0.489], [5.49, 1.816, -0.267], [2.827, 1.816, 0.267], [1.203, 4.345, 0.489], [5.111, 6.551, 0.489], [1.357, 2.582, 1.246], [4.298, 1.05, 1.246], [4.627, 4.682, 1.246], [1.687, 6.214, 1.246], [0.873, 0.713, 2.003], [4.781, 2.919, 2.003], [3.157, 5.448, 2.225], [0.494, 5.448, 2.76], [3.536, 0.713, 2.982], [2.119, 2.919, 2.982], [4.349, 6.214, 3.738], [1.965, 4.682, 3.738], [1.635, 1.05, 3.738], [4.019, 2.582, 3.738], [3.861, 4.349, 4.496], [2.446, 6.553, 4.492], [5.488, 1.811, 4.71], [2.823, 1.81, 5.254], [1.198, 4.356, 5.483], [5.102, 6.548, 5.484], [1.342, 2.577, 6.217], [1.678, 6.229, 6.223], [4.28, 1.039, 6.247], [4.613, 4.705, 6.24], [4.779, 2.928, 6.95], [0.848, 0.714, 6.987], [3.132, 5.461, 7.204], [5.78, 5.449, 7.793], [2.116, 2.896, 7.962], [3.522, 0.721, 8.007], [4.057, 2.58, 8.67], [1.971, 4.686, 8.667], [1.626, 1.083, 8.735], [4.324, 6.192, 8.837], [3.803, 4.304, 9.466], [2.464, 6.602, 9.498], [0.18, 1.865, 9.641], [2.963, 1.912, 10.438], [5.148, 6.699, 10.507], [1.418, 4.389, 10.5], [4.73, 1.285, 11.313], [1.648, 6.198, 11.34], [3.15, 3.761, 11.345], [0.518, 3.775, 12.14], [2.096, 1.336, 12.158], [4.282, 6.158, 12.192], [3.942, 2.53, 12.97], [0.166, 0.107, 12.987], [2.379, 4.95, 12.996], [2.317, 3.201, 13.308], [3.877, 0.78, 13.313], [0.771, 5.628, 13.316], [0.416, 1.977, 14.122], [4.183, 4.391, 14.131], [2.63, 6.82, 14.135], [3.015, 1.941, 14.996], [5.23, 6.785, 15.002], [1.46, 4.361, 14.996], [1.096, 0.705, 15.791], [3.31, 5.545, 15.795], [4.866, 3.123, 15.792], [1.73, 6.245, 16.153], [3.285, 3.823, 16.152], [4.841, 1.403, 16.151], [5.134, 5.005, 16.954], [1.364, 2.584, 16.954], [2.918, 0.162, 16.955], [3.982, 2.563, 17.823], [0.214, 0.142, 17.821], [2.426, 4.984, 17.823], [2.061, 1.323, 18.624], [4.275, 6.164, 18.626], [0.506, 3.745, 18.624], [2.696, 6.862, 18.985], [4.25, 4.444, 18.985], [0.482, 2.023, 18.982], [0.776, 5.626, 19.781], [2.332, 3.206, 19.78], [3.886, 0.782, 19.774]]}}], "notes_on_the_results": {"notes": ["in cell 1 the two interfaces together hold much more O than the semiconductor's formula gives, as the search could add and remove atoms; a real contact with less O to draw on could have another barrier", "a negative interface energy may mean that the two crystals gain by reacting, or may come from where a free chemical potential was put in its range. The barrier is that of the arrangements found, and another search could give a different one", "the search could add or remove atoms at the chemical potentials given, as if from a reservoir, and the interface energy includes what that gained; had the two crystals been their only source, with pure elements left over, the same cells would give 2.73 J/m², or less if those elements reacted in turn"]}, "run_times": ["structure search with the learned potential PET-MAD, 2 runs (140 atoms): 753 to 885 s each on 16 vCPUs (AMD EPYC).", "r²SCAN relaxation in our DFT code (140 atoms): 326 s on 16 vCPUs (Intel Xeon).", "r²SCAN single point in our DFT code (140 atoms): 1,149 s on 16 vCPUs (Intel Xeon)."]}